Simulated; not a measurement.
{"property": "XPS core-level shifts at a defect", "host": "germanium", "formula": "Ge", "space_group": "Fd-3m", "defect": "Bi on a site of Ge next to C on a site of Ge", "symbol": "Bi_Ge–C_Ge(-1)", "charge": -1, "series": ["Core-level shifts of Bi in germanium", "Core-level shifts of C in germanium", "Core-level shifts of the host's atoms around a guest on a site of Ge next to C on a site of Ge in germanium"], "method": "Every value is calculated by DFT, and not measured, in the plane-wave PAW program VASP 6.6.1. The cell has 216 sites, on the measured lattice (at 298 K, doi:10.1107/S0021889875010965), with one mean-value k-point, a cutoff of 410 eV, a finer grid for the density than usual and the PAW files Bi_d, C and Ge_GW. The Ge that gets a hole has Ge_d_GW instead, whose d shell is in the valence, both with the hole and without, but not in the relaxation or the table of atoms. The start is the lowest state of this charge in an earlier search of many sites, shapes and spins, in r²SCAN and HSE06. Its relaxation is in the meta-GGA r²SCAN, as a closed shell. That state's bonds, charges and core levels are used to choose at most three atoms, within 5.5 Å of the defect. On that structure, r²SCAN, the screened hybrid HSE06 and the GGA PBEsol give each one's binding energy as the difference of two total energies (ΔSCF), without and with a whole core hole. Its electron leaves the cell, the valence electrons relax, and the atoms and the other core electrons are held. The hole has no spin, and there is no spin–orbit coupling. Such an energy holds a constant of the PAW file, so only its shift is given, from a reference in the same supercell. Our own code aligns each cell with the perfect one by its far atoms' core levels, and takes out the potential of a charged defect's images, as Kumagai and Oba's point charges (Phys. Rev. B 89, 195205) in the crystal's calculated static permittivity. Bader charges are from critic2, with the smooth valence density summed in the whole density's basins, so they can differ from all-electron ones. The warm-ups start from neutral atoms' density, which in a charged cell draws a harmless warning from VASP's mixer (BRMIX).", "definitions": "A positive shift is to a higher binding energy. It's that between two peaks of one sample, with one Fermi level, in the limit of few defects. A defect that moves the Fermi level also moves all the peaks together, which isn't counted. A charged defect's own potential is counted, with no screening by free carriers or by a nearby defect of the other sign. The initial-state part is from the Kohn–Sham core level in the ground state, and the screening part is the rest, which is negative where the electrons screen the hole better than at the reference. The final state is the one that an SCF with a closed shell reached, and there are no satellites, widths or intensities. Few atoms lie beside a dilute defect, so a shift doesn't show that its peak could be seen. A small v is a vacancy.", "lab_check": "This method missed its lab check, whose mark was a mean miss of 25%. On 36 shifts of a host's atom with one or two known bonds changed, r²SCAN's mean miss was 0.63 eV, or 56% of the measured shifts' mean size (59% in HSE06 and 52% in PBEsol). Of the 34 that were measured at 0.3 eV or more, it gave 33 the right sign and 1 almost no shift, but it gave the smaller shift of Si–H in silicon the wrong sign. All are lines of O, C, Si, Ge or As, so no metal's line was checked, and none was measured at a lone defect in a bulk crystal. They are of the same bond at a surface, at an interface or in a film, where its strain, screening and charge differ. Our shift was too large in 13 of the 14 where our defect was charged (mostly O–H), and too small in 15 of the 22 where it was neutral. On 6 shifts between two forms of a guest, mostly in heavily doped or implanted samples, r²SCAN's mean miss was 2.55 eV (89%), with every sign right. Most of that miss is from two shifts in SiO₂ between forms of opposite charge, which it made about 2.5 times too large.", "known_error": "In our tests in r²SCAN, a cell about twice as large moved 35 shifts at 16 charged defects by a mean 0.02 eV (1.5% of their mean size) and at most 0.08, and 12 shifts at 6 neutral ones by a mean 0.04 eV (6%) and at most 0.15, at a deep defect in silicon. A cutoff of 600 eV with harder PAW files for the light elements moved 20 shifts by a mean 0.01 eV (0.7%). Like atoms' core levels in the perfect cells differ by up to 0.04 eV, and mostly by under 0.01, so a shift of under 0.1 eV means little. Searching 61 defects again, with three times the random moves, found a lower state at 7 of their 183 stable charges (4%).", "notes": ["With one k-point, atoms that should be alike beside a deep defect in silicon can differ in their places and shifts, and the most shifted of them is the one given. This host's narrow gap probably gives it the same error.", "Bi's PAW file holds its 5s and 5p shells frozen. It wasn't tested, but in our tests on gas molecules such files made W's and Pt's 4f shifts 31 and 4% larger than all-electron ΔSCF's in PySCF."], "lines": [{"line": "Bi 4f", "atom": "Bi1", "which": "the defect's own Bi", "neighbours_in_r²SCAN": "3 Ge at 2.71 to 2.73 Å and 1 C at 2.72 Å", "Bader_charge_in_r²SCAN_e": 0.32, "against": "the line of Bi_Ge(+1) in the same crystal", "note": "With the hole the far atoms feel only part of the charge that they do of a hole in the perfect crystal (63% in PBEsol). So some charge may have fallen towards that hole, or another final state may lie close by, and this shift is less sure.", "shift_eV": {"r²SCAN": -1.03, "HSE06": -1.04, "PBEsol": -0.87}, "agreement_between_methods": "The three methods agree on the sign. They span 0.17 eV, or 17% of their mean size.", "parts_in_r²SCAN_eV": {"initial_state": -0.94, "screening": -0.09}, "alignment_and_images_included_in_r²SCAN_eV": -0.31, "reference_sites_in_r²SCAN": [{"neighbours": "4 Ge at 2.68 to 2.69 Å", "Bader_charge_e": 0.04}]}, {"line": "C 1s", "atom": "C2", "which": "the defect's own C", "neighbours_in_r²SCAN": "3 Ge at 1.98 to 2.00 Å", "Bader_charge_in_r²SCAN_e": -1.24, "against": "the line of C_Ge(0) in the same crystal", "note": "With the hole the far atoms feel only part of the charge that they do of a hole in the perfect crystal (69% in r²SCAN and 46% in PBEsol). So some charge may have fallen towards that hole, or another final state may lie close by, and this shift is less sure. With the hole in the reference the lowest empty level lies only 0.19 eV in PBEsol above the highest filled one, at this k-point, and the far atoms feel only part of the charge that they do of a hole in the perfect crystal (74% in PBEsol). So some charge may have fallen towards that hole, or another final state may lie close by, and this shift is less sure.", "shift_eV": {"r²SCAN": -1.61, "HSE06": -1.72, "PBEsol": -1.34}, "agreement_between_methods": "The three methods agree on the sign. They span 0.38 eV, or 24% of their mean size.", "parts_in_r²SCAN_eV": {"initial_state": -1.36, "screening": -0.25}, "alignment_and_images_included_in_r²SCAN_eV": -0.09, "reference_sites_in_r²SCAN": [{"neighbours": "4 Ge at 2.10 Å", "Bader_charge_e": -1.15}]}, {"line": "Ge 2p", "atom": "Ge4", "which": "the Ge whose bonds the defect changes most, or one of several such, which is on or near a site of its own, 2.0 Å from the nearest part of the defect", "neighbours_in_r²SCAN": "1 C at 1.98 Å and 3 Ge at 2.43 to 2.52 Å", "Bader_charge_in_r²SCAN_e": 0.41, "against": "the line of Ge in the perfect crystal", "shift_eV": {"r²SCAN": -0.01, "HSE06": -0.03, "PBEsol": 0.02}, "agreement_between_methods": "The three methods agree that it's within 0.1 eV of zero. They span 0.05 eV.", "parts_in_r²SCAN_eV": {"initial_state": -0.07, "screening": 0.06}, "alignment_and_images_included_in_r²SCAN_eV": -0.11, "reference_sites_in_r²SCAN": [{"neighbours": "4 Ge at 2.45 Å", "Bader_charge_e": 0.0}]}], "structure_in_r²SCAN": {"shape": "One Bi lies 0.37 Å from a 4-fold site of Ge, with 3 Ge at 2.71 to 2.73 Å and 1 C at 2.72 Å. One C lies 0.63 Å from a 4-fold site of Ge, with 3 Ge at 1.98 to 2.00 Å. Those two atoms are 2.72 Å apart.", "largest_force_eV_per_Å": 0.03, "triplet_above_the_closed_shell_at_this_structure_and_k_point_eV": 0.23, "nearest_and_most_shifted_atoms": {"columns": "atom, x, y and z (Å from the defect's middle), Bader charge (e), and initial-state shift (eV; Bi 4f, C 1s and Ge 2p) from its own site in the perfect crystal, or for one of the defect's own atoms from its reference. The initial-state shifts of Ge are rough here, with the d shell frozen, which has moved them by up to 0.6 eV, or more than their size", "rows": ["Bi1 -0.808 0.772 -0.770 +0.32 -0.94", "C2 0.809 -0.772 0.771 -1.24 -1.36", "Ge3 1.755 0.673 1.742 +0.41 -0.04", "Ge4 1.755 -1.743 -0.674 +0.41 -0.04", "Ge5 -0.658 -1.734 1.733 +0.39 -0.03", "Ge6 -2.504 2.522 0.426 -0.08 -0.36", "Ge7 -2.502 -0.426 -2.522 -0.08 -0.36", "Ge8 0.434 2.490 -2.491 -0.07 -0.25", "Ge9 3.285 -3.267 0.451 -0.01 -0.32", "Ge10 3.285 -0.451 3.266 -0.01 -0.32", "Ge11 0.469 -3.264 3.263 -0.01 -0.27", "Ge12 3.160 2.297 0.424 -0.02 -0.08", "Ge13 3.160 -0.425 -2.298 -0.02 -0.08", "Ge14 0.424 -3.143 -2.295 -0.02 -0.04", "Ge15 0.424 2.294 3.142 -0.02 -0.04", "Ge16 -2.281 -3.138 0.409 -0.01 -0.07", "Ge17 4.694 -1.866 1.865 -0.01 -0.21", "Ge18 4.661 0.987 -0.988 -0.02 -0.21"]}, "references": {"Bi_Ge(+1)": "One Bi lies on a 4-fold site of Ge, with 4 Ge at 2.68 to 2.69 Å.", "C_Ge(0)": "One C lies on a 4-fold site of Ge, with 4 Ge at 2.10 Å."}, "primitive_cell_Å": ["0.0000 2.8289 -2.8289", "-2.8285 -2.8288 0.0000", "0.0000 2.8289 2.8289"], "supercell_matrix": [[3, 6, 3], [3, 0, 3], [3, 0, -3]], "nearest_image_Å": 17}, "run_times": ["r²SCAN relaxation in VASP, with core levels and a triplet's single point, 3 runs (216 atoms): 1,327 to 6,109 s each on 16 vCPUs (AMD EPYC).", "r²SCAN relaxation of the perfect cell in VASP, with core levels (216 atoms): 403 s on 16 vCPUs (AMD EPYC).", "r²SCAN single point in VASP, and its Bader charges in critic2, 4 runs (216 atoms): 728 to 1,284 s each on 16 vCPUs (AMD EPYC).", "r²SCAN single points without a core hole and with each, in VASP, from a semilocal warm-up, 5 runs (216 atoms): 749 to 3,540 s each on 16 vCPUs (AMD EPYC, Intel Xeon).", "HSE06 single point without a core hole, in VASP, from a semilocal warm-up, 6 runs (216 atoms): 1,335 to 2,963 s each on 16 vCPUs (AMD EPYC, Intel Xeon).", "HSE06 single point with a core hole, in VASP, from a semilocal warm-up, 6 runs (216 atoms): 1,724 to 2,407 s each on 16 vCPUs (AMD EPYC, Intel Xeon).", "PBEsol single points without a core hole and with each, in VASP, from a semilocal warm-up, 5 runs (216 atoms): 379 to 798 s each on 16 vCPUs (AMD EPYC).", "PBEsol single point without a core hole, in VASP, from a semilocal warm-up (216 atoms): 180 s on 16 vCPUs (AMD EPYC)."]}